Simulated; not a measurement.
{"formula": "RbTlMo2O8", "space_group": "P-3m1", "property": "refractive index and optical absorption", "method": {"name": "r²SCAN by independent particles, moved to HSE06's gap, without excitons, local fields, phonons or spin–orbit coupling", "program": "dft", "known_error": "In our tests on 54 crystals with direct gaps over 1.2 eV, it missed the refractive index measured below the gap by 3% on average, while Abbe numbers were about a quarter too high, and absorption near the edge was often only half the measured."}, "notes": ["If p, d or f levels of Tl form a band edge, spin–orbit coupling mixes them, which can brighten a weak or forbidden transition, though not one that parity forbids.", "The onsets share the error of HSE06's gap. In our tests on 35 oxides of early transition metals to which it gave over 4 eV, HSE06's gap was always wider than the measured one, mostly an edge of absorption, by 1.0 eV on average.", "The remaining notes are on the crystal's structure and ground state.", "In a wide-gap oxide of Ti, V, Nb, Ta, Mo or W, the gap in r²SCAN is typically 0 to 15% below the measured edge of absorption, by our tests."], "structure": {"cell": {"a": 5.929, "c": 7.673}, "sites": [["Rb", "1a", 0, 0, 0], ["Tl", "1b", 0, 0, 0.5], ["Mo", "2d", "1/3", "2/3", 0.2482], ["O", "2d", "1/3", "2/3", 0.0243], ["O", "6i", 0.1686, 0.8314, 0.3201]], "relaxed_in": "r²SCAN", "starting_structure": "a calculated one from the Alexandria database"}, "values": {"refractive_index_at_long_wavelengths": 1.84, "electronic_permittivity": 3.37, "refractive_index_at_589_nm": 1.88, "refractive_index_at_589_nm_by_polarisation": {"across c": 1.87, "along c": 1.9}, "birefringence_at_long_wavelengths": 0.03, "birefringence_at_589_nm": 0.03, "abbe_number": 28, "onset_of_direct_absorption_at_1_per_μm_eV": 4.85, "onset_above_band_gap_eV": 0.14, "onset_of_direct_absorption_at_10_per_μm_eV": 5.21, "direct_absorption_at_589_nm_per_μm": 0, "efficiency_of_an_ideal_solar_cell_0.5_μm_thick_by_direct_absorption_percent": 0.0}, "ground_state": {"method": "r²SCAN", "program": "dft", "energy_above_hull_meV_per_atom": 17, "magnetic_order": "none"}, "notes_on_the_results": {"notes": ["Every transition is moved up by 1.06 eV, which makes the least direct gap 4.72 eV, as in HSE06. That is also its band gap.", "The transition across r²SCAN's least direct gap, at M, is forbidden or nearly so: its Kane energy 2|p|²/m is under 0.01 eV. The first transition at that point whose mean Kane energy is 1 eV or more lies 1.01 eV higher.", "Up to 12 eV, the mean ε₂, smoothed by 0.1 eV, has peaks of 7.6 at 6.5 eV, 7.4 at 8.6 eV and 2.4 at 10.3 eV.", "The remaining notes are on the crystal's structure and ground state.", "The crystal lies 17 meV per atom above another structure of this formula, one built by analogy with a form of RbYMo₂O₈, in space group Pbcn."]}, "run_times": {"this_property": ["HSE06 single point with band energies (12 atoms, 36 k-points, bands at 3 k-points): 27 s on 16 vCPUs (Intel Xeon).", "r²SCAN single point with independent-particle optics (12 atoms, 100 k-points, 105 bands, k·p interpolation between the k-points): 33 s on 4 vCPUs (Intel Xeon).", "r²SCAN single point with independent-particle optics (12 atoms, 100 k-points, 1 k-point for the optics, 35 empty bands): 12 s on 4 vCPUs (Intel Xeon).", "Together these used 10 vCPU-minutes."]}}